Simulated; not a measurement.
{"material": "amorphous Sn₅₁In₄₁W₈ oxide", "nominal_atomic_percent": {"In": 14.26, "O": 65.22, "Sn": 17.74, "W": 2.78}, "how_its_cells_were_made": "The learned potential PET-MAD-S 1.6 cooled 6 melts of about 99 atoms (starting temperature 3400 to 3800 K) at 74 to 85 K/ps, with its pressure corrected to DFT's, to 45% of their starting temperature, and then to 300 K in a few ps. VASP, in r²SCAN+rVV10 without spin, then relaxed each glass's atoms and volume at 0 K. Springs kept the hot anions from pairing. So fast a quench leaves more disorder than a real glass has, and the composition may really crystallise or unmix.", "cells": 6, "density": {"method": "The volume that VASP's r²SCAN+rVV10 gave after the learned potential's quench.", "known_error": "It was 4% from the measured density (root mean square) in 45 oxide glasses and dense films.", "g_per_cm3": 6.71}, "thermal_conductivity": {"method": "Calculated by the harmonic theory of Allen and Feldman, in r²SCAN+rVV10 without spin, by our plane-wave PAW DFT code. That relaxed each cell's atoms again at its volume, to 0.003 eV/Å, and found its force constants by perturbation theory, at 500 eV and Γ. They were interpolated to 4×4×4 wavevectors, with the long-ranged forces of the Born charges. A mode's diffusivity sums its couplings to the others by the heat flux, and we gave that sum's delta function a Gaussian's standard deviation of 1 to 1.1 meV, which is four spacings of the lower half of the modes. The modes have Bose–Einstein statistics, and the structure is frozen at every temperature. Anharmonicity, the long free paths of sound waves, any electrons' heat and a film's interfaces are left out.", "known_error": "It usually reads low, and it failed its check on films. For about 55 bulk oxide glasses at room temperature, it gave a median 0.8 of the measured value, and 0.65 to 1.1 for eight in ten. About a quarter of those were measured as diffusivities, which we multiplied by our own heat capacities. For 19 oxide and nitride films the median was 0.8 too, but that range was 0.5 to 1.6, and it predicted the changes between one laboratory's films no better than assuming none. In–Zn and In–Ga–Zn oxides read 0.45 to 0.75, and no oxide of Hf or Zr could be checked. Other temperatures are nearly unchecked, and the cold values can be much lower still, as Si₃N₄'s was at 100 K.", "numerical_tests": "In tests on three to fourteen oxide cells each, other k-points, a higher cutoff or HSE06 moved the value at 300 K by under 2%. Twice the atoms moved Al₂O₃'s by 2%, and SiO₂'s by −1 ± 8%. VASP's force constants, with our own sum, agreed within 3% in two cells.", "at_300_k_w_per_m_k": 0.739, "its_standard_error_over_the_cells": 0.01, "by_cell_at_300_k_w_per_m_k": {"1": 0.741, "2": 0.727, "3": 0.724, "4": 0.774, "5": 0.773, "6": 0.694}, "thermal_diffusivity_at_300_k_mm2_per_s": 0.307, "by_temperature_w_per_m_k": {"100 K": 0.409, "150 K": 0.538, "200 K": 0.629, "250 K": 0.694, "300 K": 0.739, "400 K": 0.795, "500 K": 0.826, "600 K": 0.844}}, "minimum_thermal_conductivity": {"method": "Cahill and Pohl's formula, for comparison, with the speeds of sound from Voigt's averages of VASP's r²SCAN+rVV10 elastic constants. For those a learned potential proposed how the ions follow a strain.", "known_error": "For about 75 oxides and nitrides, the value at 300 K was a median 1.0 times the measured one, and 0.7 to 1.6 for eight in ten. Such cells' Young's moduli average about a fifth under the measured ones, so the speeds are probably a tenth low.", "longitudinal_and_transverse_speeds_km_per_s": [4.78, 2.45], "at_300_k_w_per_m_k": 0.88, "at_high_temperature_w_per_m_k": 0.97}, "thermodynamics": {"method": "Our harmonic sums over the same r²SCAN+rVV10 modes of our DFT code, at constant volume.", "known_error": "They weren't checked against measurements. They leave out anharmonicity, expansion, the glass transition and the configurational entropy.", "heat_capacity_j_per_g_k": {"100 K": 0.157, "150 K": 0.229, "200 K": 0.286, "250 K": 0.328, "300 K": 0.359, "400 K": 0.399, "500 K": 0.421, "600 K": 0.435}, "vibrational_entropy_at_300_k_j_per_k_and_mole_of_atoms": 20.8, "zero_point_energy_mev_per_atom": 66.6}, "vibrations": {"method": "Our sums over the same harmonic r²SCAN+rVV10 modes and Allen–Feldman diffusivities of our DFT code, with the cells pooled. A participation ratio is 1 where all atoms share a mode's energy equally.", "known_error": "They weren't checked against measurements. In four cells of various glasses, VASP's wavenumbers agreed within about 5 cm⁻¹ (root mean square). So small a cell describes the lowest band poorly, and overstates a localised mode's participation ratio.", "columns": ["per cent of the modes", "their mean diffusivity in mm²/s", "per cent of the conductivity at 300 K", "their mean participation ratio at Γ", "per cent of the infrared intensity at Γ, by the Born charges of every cell"], "by_wavenumber_per_cm": {"0 to 100": [10.5, 0.535, 23.9, 0.25, 1.3], "100 to 200": [20.0, 0.381, 31.2, 0.34, 6.6], "200 to 300": [17.0, 0.254, 16.5, 0.37, 13.2], "300 to 400": [12.0, 0.203, 8.3, 0.28, 18.3], "400 to 500": [12.2, 0.236, 8.4, 0.25, 21.5], "500 to 600": [11.3, 0.235, 6.6, 0.23, 18.3], "600 to 700": [9.6, 0.204, 4.0, 0.18, 10.7], "700 to 800": [5.2, 0.115, 1.0, 0.1, 5.9], "800 to 900": [1.3, 0.073, 0.1, 0.05, 3.2], "900 to 1000": [0.8, 0.011, 0.0, 0.03, 1.0], "1000 to 1100": [0.1, 0.005, 0.0, 0.01, 0.1]}}, "dielectric_response": {"method": "Perturbation theory in r²SCAN+rVV10 by our DFT code, on a shifted 2×2×2 mesh, with the ions' part from the harmonic modes at Γ. One soft mode can dominate that part in a cell, so these are medians over every cell.", "known_error": "These weren't themselves checked against measurements. In 356 oxide cells both constants were a median 2% above those of a method in VASP, whose static constant erred by about 25% against measured oxides. That one was 1.6 to 1.8 times too high for five of nine films with much La or Zr, and only 0.4 to 0.6 of the four highest measured constants, those of Nb₂O₅, SrTa₂O₆, LaLuO₃ and a bismuth borate.", "electronic_dielectric_constant": 4.29, "static_dielectric_constant": 16.3, "mean_born_charges_e": {"In": 3.41, "O": -2.1, "Sn": 4.12, "W": 5.85}}, "run_times": ["r²SCAN+rVV10 relaxation, perturbation theory with a field and Allen–Feldman sums in our DFT code, 6 runs (97 to 101 atoms): 586 to 1,032 s each on 16 vCPUs (AMD EPYC)."]}